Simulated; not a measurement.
{"formula": "Pt3Ga", "space_group": "I4/mcm", "property": "plasma frequency and Fermi velocity", "method": {"name": "r²SCAN", "program": "The DFT code and BoltzTraP2 26.3.1", "known_error": "In our tests on 28 metals, its plasma frequencies missed the measured ones by 13% in the median and were mostly too high, most of all in the magnets Fe and FeSn, at 1.7 and 2.6 times the measured."}, "notes": ["BoltzTraP2 interpolated the bands from 163 irreducible k-points. The sums over the Fermi surface are at 300 K, without spin–orbit coupling. The plasma frequency is Drude's, unscreened. All electrons are taken to have one mean free path λ, which isn't calculated. Correlations that make electrons heavier are left out.", "The remaining notes are on the crystal's structure and ground state.", "A measured crystal that otherwise matches it is reported with a distortion to a lower symmetry, which the calculated one lacks."], "structure": {"cell": {"a": 5.494, "c": 7.938}, "sites": [["Pt", "4a", 0, 0, 0.25], ["Pt", "8h", 0.206, 0.706, 0], ["Ga", "4b", 0, 0.5, 0.25]], "relaxed_in": "r²SCAN", "starting_structure": "a calculated one from the Materials Project"}, "values": {"plasma_frequency_eV": 3.96, "rms_fermi_velocity_1e5_m_per_s": 4.06, "resistivity_times_mean_free_path_1e-16_ohm_m2": 13.4, "lowest_plasma_frequency_eV": 3.67, "highest_plasma_frequency_eV": 4.1, "resistivity_times_mean_free_path_along_best_axis_1e-16_ohm_m2": 12.4, "resistivity_times_mean_free_path_along_worst_axis_1e-16_ohm_m2": 15.7}, "ground_state": {"method": "r²SCAN", "program": "dft", "energy_above_hull_meV_per_atom": 0, "magnetic_order": "none"}, "notes_on_the_results": {"notes": ["The plasma frequency is 4.10 eV in the ab plane and 3.67 along c, with a root mean square of 3.96.", "The resistivity times λ is 12.4 × 10⁻¹⁶ Ω m² in the ab plane and 15.7 along c, with a harmonic mean of 13.4."]}, "run_times": {"this_property": ["r²SCAN single point with band energies, 2 runs (8 atoms, 7×7×7 k-mesh): 8 s (bands at 66 k-points) and 14 s (bands at 163 k-points) on 4 vCPUs (AMD EPYC).", "r²SCAN single point with band energies (8 atoms, 7×7×7 k-mesh, bands at 320 k-points): 6 s on 16 vCPUs (AMD EPYC).", "BoltzTraP2, band interpolation and Boltzmann transport, 2 runs (8 atoms, 5 bands): 4 s (163 irreducible k-points) and 5 s (66 irreducible k-points) on 4 vCPUs (Intel Xeon).", "Together these used 3.7 vCPU-minutes."]}}